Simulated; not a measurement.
{"formula": "ScMgCu4Zn2", "space_group": "P4/mmm", "property": "orbital make-up of the electronic states", "method": {"name": "r²SCAN, with Löwdin's projections of the states", "program": "our DFT code", "known_error": "In our tests on 61 crystals, our DFT code and VASP agreed within 0.05 eV on a centre and 1 point on a share nine times in ten, but another choice of orbitals often changes a share by 10 to 60% of itself, and typically moves a centre by 0.1 eV, or by 0.3 for an early metal's d and 0.7 for a metal's p."}, "notes": ["Our DFT code projects the states on free atoms' orbitals, made orthogonal by Löwdin's method, and our own script averages over energy, so counts and shares are approximate.", "A shell's centre is the mean energy of the middle 80% of its filled states, over all its element's atoms, and its marks are the means around their 10% and 90% points. Its count includes its share of the bonds, so a formally empty shell has one too.", "In our tests against measurement (in arXiv:1505.05245 and arXiv:2007.11150), r²SCAN put the d states of Zn and Cd 1.6 to 3.2 eV too high.", "Energies are from the Fermi level, and states are counted down to −12 eV, or −17 for Sc 3d and Zn 3d. A shell may have gaps between its marks, so its centre is a mean and needn't be a level. Weight in a distant band can pull a mark far out, and the centre too.", "Densities of states are of both spins, and are converged to about 5%, except beside narrow peaks and in dips. Those at the Fermi level are averaged over about 0.1 eV, so beside a steep edge they take in its tail.", "The d shell of Sc is wide enough to take in part of the neighbours' states, so its weight in the filled states and at the Fermi level can be too high."], "caution": "Some of these results are doubtful; see the notes after them.", "structure": {"cell": {"a": 4.302, "c": 6.069}, "sites": [["Sc", "1a", 0, 0, 0], ["Mg", "1d", 0.5, 0.5, 0.5], ["Cu", "4i", 0, 0.5, 0.2574], ["Zn", "1b", 0, 0, 0.5], ["Zn", "1c", 0.5, 0.5, 0]], "relaxed_in": "r²SCAN", "starting_structure": "a calculated one from the Open Quantum Materials Database"}, "values": {"filled_shells": {"Sc 3d": {"electrons_per_atom": 2.2, "centre_eV": -2.2, "lower_mark_eV": -5.3, "upper_mark_eV": -0.2}, "Cu 3d": {"electrons_per_atom": 9.8, "centre_eV": -3.29, "lower_mark_eV": -4.1, "upper_mark_eV": -2.6}, "Zn 3d": {"electrons_per_atom": 10.0, "centre_eV": -7.34, "lower_mark_eV": -7.5, "upper_mark_eV": -7.1}}, "states_at_the_fermi_level_per_eV_per_atom": 0.38, "mean_states_per_eV_per_atom_in_ranges_from_the_fermi_level": {"−1.5 to 0 eV": 0.39, "−0.3 to 0 eV": 0.39, "0 to 0.3 eV": 0.37, "0 to 1.5 eV": 0.32}, "shares_at_the_fermi_level_percent": {"Sc 3d": 36, "Cu 3d": 12, "the rest": 52}, "states_at_the_fermi_level_per_eV_per_atom_of_its_element": {"Sc 3d": 1.09, "Cu 3d": 0.091, "Zn 3d": 0.007}}, "ground_state": {"method": "r²SCAN", "program": "our DFT code", "energy_above_hull_meV_per_atom": 85, "magnetic_order": "none"}, "notes_on_the_results": {"notes": ["Within 1.5 eV of the Fermi level the density of states, per eV and atom and averaged over about 0.1 eV, is highest (0.42) at −0.80 eV. Within 1.5 eV of the Fermi level it is lowest (0.27) at +1.45 eV.", "The rest of the states lies in shells that aren't named, such as most elements' outer s, or in no orbital, as between the atoms. At the Fermi level it is so large that the named shells are a poor description. Most metals' empty p shells aren't projected on, so their neighbours' counts and shares take in part of that weight."]}, "run_times": {"this_property": ["Our DFT code, r²SCAN single point with density of states (8 atoms, 384 k-points, 2,475-point k-mesh for the density of states): 50 s on 4 vCPUs (Intel Xeon)."]}}